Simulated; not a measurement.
{"series": "On fluorinated monoclinic HfO₂(-111), with 18.3 F per nm², Al(CH₃)₂L hands one L to one Hf atom, and leaves with one of the surface's halogen atoms", "what_changes": "the ligand L", "about": "These values are gathered from the members' own records, and the series may have further members that aren't given here. A pair of members is compared in the methods that have both. The methods disagree on it if two put it in opposite orders, each by more than any stated margin, and it's otherwise too close to tell if one is within that margin. Signs are counted likewise. A percentage is null where the mean size is within the margin. Agreement between methods doesn't show that they're right.", "quantities": [{"quantity": "the barrier from the lowest earlier minimum on the surface to the saddle, in eV", "methods_and_checks": ["A model of a step in thermal atomic layer etching. Materials and reagents are varied systematically, so this pair needn't be a known or workable etch. A star marks what is bound to the surface. Each gas is the one written molecule, though some would condense or form dimers, as those of Al and Ga do strongly. Plane-wave PAW DFT on slabs in the DFT code, with no zero-point terms. A learned potential proposed the structures, r²SCAN+rVV10 converged them, and any other method is a single point on those. This sort missed our check against the temperatures at which chlorosilanes begin to exchange Cl for F on fluoride powders, which tests only an order. Over 14 cases, the path's highest point over the free reagent in r²SCAN+rVV10 put 16 of 22 like pairs (73%) in the measured order, where the mark was 75% and chance gives 50%. No other reagent or sort of surface was tested. Si(CH₃)₄, which doesn't react, lay above SiCl₄ on 5 of the 5 fluorides that have both values, where the mark was 5 of 6. No single step's measured barrier was found. RPBE has no dispersion term, so can put a state that dispersion binds, as it does a large adsorbed molecule, far too high. The methods' agreement is therefore also counted without it. A search with twice the effort and another seed led DFT to a highest saddle or a product over 0.1 eV lower in 8 of 28 repeated cases (by up to 1.19 eV), and to another sort of outcome in 3. On bare oxides alone, it found a lower one in 4 of 7. "], "members": [{"member": "CH₃", "note": "No reliable value was found."}, {"member": "Cl", "note": "F* + AlCl(CH₃)₂ → Cl* + AlF(CH₃)₂. Al goes to a bridging F that isn't bonded to that Hf atom. In r²SCAN+rVV10 this path's own products lie 0.8 eV above the saddle. In r²SCAN+rVV10 another proposed path, which the kept run didn't follow, has a saddle 0.6 eV lower. Once the gas had left, the ligand moved to another atom. It's on the prepared surface, which can rebuild to a lower form. Its own record lists a doubt. ", "r²SCAN+rVV10": 0.75, "HSE06-D3(BJ)": 0.86, "rev-vdW-DF2": 0.75, "RPBE": 0.92, "ωB97M-V": 0.71}, {"member": "H", "note": "F* + AlH(CH₃)₂ → H* + AlF(CH₃)₂. Al goes to a bridging F that isn't bonded to that Hf atom. In r²SCAN+rVV10 this path's own products lie 0.7 eV above the saddle. DFT also followed a path whose top lies 0.23 eV lower. In r²SCAN+rVV10 another proposed path, which wasn't followed, has a saddle 0.5 eV lower. It's on the prepared surface, which can rebuild to a lower form. Its own record lists a doubt.", "r²SCAN+rVV10": 1.1, "HSE06-D3(BJ)": 1.08, "rev-vdW-DF2": 1.03, "RPBE": 1.13, "ωB97M-V": 1.07}], "agreement": {"margin": 0.03, "all methods but RPBE": {"on_each_member's_sign": {"agree": 2, "disagree": 0}, "on_each_pair's_order": {"agree": 1, "disagree": 0}}, "all methods": {"on_each_member's_sign": {"agree": 2, "disagree": 0}, "on_each_pair's_order": {"agree": 1, "disagree": 0}}, "HSE06-D3(BJ) against r²SCAN+rVV10": {"on_each_member's_sign": {"agree": 2, "disagree": 0}, "on_each_pair's_order": {"agree": 1, "disagree": 0}, "mean_difference": 0.045, "mean_absolute_difference_as_percent_of_the_mean_size": 7.0, "mean_absolute_difference_in_changes_between_members_as_percent_of_their_mean_size": 37.1}, "rev-vdW-DF2 against r²SCAN+rVV10": {"on_each_member's_sign": {"agree": 2, "disagree": 0}, "on_each_pair's_order": {"agree": 1, "disagree": 0}, "mean_difference": -0.035, "mean_absolute_difference_as_percent_of_the_mean_size": 3.8, "mean_absolute_difference_in_changes_between_members_as_percent_of_their_mean_size": 20.0}, "ωB97M-V against r²SCAN+rVV10": {"on_each_member's_sign": {"agree": 2, "disagree": 0}, "on_each_pair's_order": {"agree": 1, "disagree": 0}, "mean_difference": -0.035, "mean_absolute_difference_as_percent_of_the_mean_size": 3.8, "mean_absolute_difference_in_changes_between_members_as_percent_of_their_mean_size": 2.9}, "RPBE against r²SCAN+rVV10": {"on_each_member's_sign": {"agree": 2, "disagree": 0}, "on_each_pair's_order": {"agree": 1, "disagree": 0}, "mean_difference": 0.1, "mean_absolute_difference_as_percent_of_the_mean_size": 10.8, "mean_absolute_difference_in_changes_between_members_as_percent_of_their_mean_size": 40.0}}}, {"quantity": "the largest rise on the whole way from the reactants to the products, any desorption included, in eV", "methods_and_checks": ["A model of a step in thermal atomic layer etching. Materials and reagents are varied systematically, so this pair needn't be a known or workable etch. A star marks what is bound to the surface. Each gas is the one written molecule, though some would condense or form dimers, as those of Al and Ga do strongly. Plane-wave PAW DFT on slabs in the DFT code, with no zero-point terms. A learned potential proposed the structures, r²SCAN+rVV10 converged them, and any other method is a single point on those. This sort missed our check against the temperatures at which chlorosilanes begin to exchange Cl for F on fluoride powders, which tests only an order. Over 14 cases, the path's highest point over the free reagent in r²SCAN+rVV10 put 16 of 22 like pairs (73%) in the measured order, where the mark was 75% and chance gives 50%. No other reagent or sort of surface was tested. Si(CH₃)₄, which doesn't react, lay above SiCl₄ on 5 of the 5 fluorides that have both values, where the mark was 5 of 6. No single step's measured barrier was found. RPBE has no dispersion term, so can put a state that dispersion binds, as it does a large adsorbed molecule, far too high. The methods' agreement is therefore also counted without it. A search with twice the effort and another seed led DFT to a highest saddle or a product over 0.1 eV lower in 8 of 28 repeated cases (by up to 1.19 eV), and to another sort of outcome in 3. On bare oxides alone, it found a lower one in 4 of 7. "], "members": [{"member": "CH₃", "note": "F* + Al(CH₃)₃ → CH₃* + AlF(CH₃)₂. Al goes to a terminal F of the same Hf atom. The Al–F bond is already made at the path's start, and its forming may have a barrier. In r²SCAN+rVV10 this path's own products lie 0.7 eV above the saddle. It's on the prepared surface, which can rebuild to a lower form. In r²SCAN+rVV10 it is the leaving molecule's desorption (with any later settling of the surface), after the exchange, from the most strongly bound state that a separate search found, into which no path was calculated. Along the path alone it's 1.50 eV. Its own record lists a doubt.", "r²SCAN+rVV10": 1.95, "HSE06-D3(BJ)": 1.99, "rev-vdW-DF2": 1.57, "RPBE": 1.17, "ωB97M-V": 1.92}, {"member": "Cl", "note": "F* + AlCl(CH₃)₂ → Cl* + AlF(CH₃)₂. Al goes to a bridging F that isn't bonded to that Hf atom. In r²SCAN+rVV10 this path's own products lie 0.8 eV above the saddle. In r²SCAN+rVV10 another proposed path, which the kept run didn't follow, has a saddle 0.6 eV lower. Once the gas had left, the ligand moved to another atom. It's on the prepared surface, which can rebuild to a lower form. In r²SCAN+rVV10 it is the leaving molecule's desorption (with any later settling of the surface), after the exchange, from the most strongly bound state that a separate search found, into which no path was calculated. Along the path alone it's 1.59 eV. Its own record lists a doubt. ", "r²SCAN+rVV10": 1.85, "HSE06-D3(BJ)": 1.82, "rev-vdW-DF2": 1.46, "RPBE": 0.93, "ωB97M-V": 1.87}, {"member": "H", "note": "F* + AlH(CH₃)₂ → H* + AlF(CH₃)₂. Al goes to a bridging F that isn't bonded to that Hf atom. In r²SCAN+rVV10 this path's own products lie 0.7 eV above the saddle. DFT also followed a path whose top lies 0.23 eV lower. In r²SCAN+rVV10 another proposed path, which wasn't followed, has a saddle 0.5 eV lower. It's on the prepared surface, which can rebuild to a lower form. Its own record lists a doubt.", "r²SCAN+rVV10": 2.45, "HSE06-D3(BJ)": 2.41, "rev-vdW-DF2": 2.06, "RPBE": 1.13, "ωB97M-V": 2.46}], "agreement": {"margin": 0.03, "all methods but RPBE": {"on_each_member's_sign": {"agree": 3, "disagree": 0}, "on_each_pair's_order": {"agree": 3, "disagree": 0}}, "all methods": {"on_each_member's_sign": {"agree": 3, "disagree": 0}, "on_each_pair's_order": {"agree": 2, "disagree": 1}}, "HSE06-D3(BJ) against r²SCAN+rVV10": {"on_each_member's_sign": {"agree": 3, "disagree": 0}, "on_each_pair's_order": {"agree": 3, "disagree": 0}, "mean_difference": -0.01, "mean_absolute_difference_as_percent_of_the_mean_size": 1.8, "mean_absolute_difference_in_changes_between_members_as_percent_of_their_mean_size": 13.3}, "rev-vdW-DF2 against r²SCAN+rVV10": {"on_each_member's_sign": {"agree": 3, "disagree": 0}, "on_each_pair's_order": {"agree": 3, "disagree": 0}, "mean_difference": -0.387, "mean_absolute_difference_as_percent_of_the_mean_size": 18.6, "mean_absolute_difference_in_changes_between_members_as_percent_of_their_mean_size": 1.7}, "ωB97M-V against r²SCAN+rVV10": {"on_each_member's_sign": {"agree": 3, "disagree": 0}, "on_each_pair's_order": {"agree": 3, "disagree": 0}, "mean_difference": 0.0, "mean_absolute_difference_as_percent_of_the_mean_size": 1.0, "mean_absolute_difference_in_changes_between_members_as_percent_of_their_mean_size": 8.3}, "RPBE against r²SCAN+rVV10": {"on_each_member's_sign": {"agree": 3, "disagree": 0}, "on_each_pair's_order": {"agree": 2, "disagree": 1}, "mean_difference": -1.01, "mean_absolute_difference_as_percent_of_the_mean_size": 48.3, "mean_absolute_difference_in_changes_between_members_as_percent_of_their_mean_size": 90.0}}}, {"quantity": "the saddle's energy from the gas, in eV", "methods_and_checks": ["A model of a step in thermal atomic layer etching. Materials and reagents are varied systematically, so this pair needn't be a known or workable etch. A star marks what is bound to the surface. Each gas is the one written molecule, though some would condense or form dimers, as those of Al and Ga do strongly. Plane-wave PAW DFT on slabs in the DFT code, with no zero-point terms. A learned potential proposed the structures, r²SCAN+rVV10 converged them, and any other method is a single point on those. This sort missed our check against the temperatures at which chlorosilanes begin to exchange Cl for F on fluoride powders, which tests only an order. Over 14 cases, the path's highest point over the free reagent in r²SCAN+rVV10 put 16 of 22 like pairs (73%) in the measured order, where the mark was 75% and chance gives 50%. No other reagent or sort of surface was tested. Si(CH₃)₄, which doesn't react, lay above SiCl₄ on 5 of the 5 fluorides that have both values, where the mark was 5 of 6. No single step's measured barrier was found. RPBE has no dispersion term, so can put a state that dispersion binds, as it does a large adsorbed molecule, far too high. The methods' agreement is therefore also counted without it. A search with twice the effort and another seed led DFT to a highest saddle or a product over 0.1 eV lower in 8 of 28 repeated cases (by up to 1.19 eV), and to another sort of outcome in 3. On bare oxides alone, it found a lower one in 4 of 7. "], "members": [{"member": "CH₃", "note": "F* + Al(CH₃)₃ → CH₃* + AlF(CH₃)₂. Al goes to a terminal F of the same Hf atom. The Al–F bond is already made at the path's start, and its forming may have a barrier. In r²SCAN+rVV10 this path's own products lie 0.7 eV above the saddle. It's on the prepared surface, which can rebuild to a lower form. Its own record lists a doubt.", "r²SCAN+rVV10": -0.44, "HSE06-D3(BJ)": -0.51, "rev-vdW-DF2": -0.26, "RPBE": 0.7, "ωB97M-V": -0.45}, {"member": "Cl", "note": "F* + AlCl(CH₃)₂ → Cl* + AlF(CH₃)₂. Al goes to a bridging F that isn't bonded to that Hf atom. In r²SCAN+rVV10 this path's own products lie 0.8 eV above the saddle. In r²SCAN+rVV10 another proposed path, which the kept run didn't follow, has a saddle 0.6 eV lower. Once the gas had left, the ligand moved to another atom. It's on the prepared surface, which can rebuild to a lower form. Its own record lists a doubt. ", "r²SCAN+rVV10": -0.71, "HSE06-D3(BJ)": -0.72, "rev-vdW-DF2": -0.41, "RPBE": 0.93, "ωB97M-V": -0.79}, {"member": "H", "note": "F* + AlH(CH₃)₂ → H* + AlF(CH₃)₂. Al goes to a bridging F that isn't bonded to that Hf atom. In r²SCAN+rVV10 this path's own products lie 0.7 eV above the saddle. DFT also followed a path whose top lies 0.23 eV lower. In r²SCAN+rVV10 another proposed path, which wasn't followed, has a saddle 0.5 eV lower. It's on the prepared surface, which can rebuild to a lower form. Its own record lists a doubt.", "r²SCAN+rVV10": -0.68, "HSE06-D3(BJ)": -0.8, "rev-vdW-DF2": -0.47, "RPBE": 0.57, "ωB97M-V": -0.68}], "agreement": {"margin": 0.03, "all methods but RPBE": {"on_each_member's_sign": {"agree": 3, "disagree": 0}, "on_each_pair's_order": {"agree": 2, "disagree": 1}}, "all methods": {"on_each_member's_sign": {"agree": 0, "disagree": 3}, "on_each_pair's_order": {"agree": 1, "disagree": 2}}, "HSE06-D3(BJ) against r²SCAN+rVV10": {"on_each_member's_sign": {"agree": 3, "disagree": 0}, "on_each_pair's_order": {"agree": 2, "disagree": 0, "too_close_to_tell": 1}, "mean_difference": -0.0667, "mean_absolute_difference_as_percent_of_the_mean_size": 10.9, "mean_absolute_difference_in_changes_between_members_as_percent_of_their_mean_size": 40.7}, "rev-vdW-DF2 against r²SCAN+rVV10": {"on_each_member's_sign": {"agree": 3, "disagree": 0}, "on_each_pair's_order": {"agree": 2, "disagree": 0, "too_close_to_tell": 1}, "mean_difference": 0.23, "mean_absolute_difference_as_percent_of_the_mean_size": 37.7, "mean_absolute_difference_in_changes_between_members_as_percent_of_their_mean_size": 44.4}, "ωB97M-V against r²SCAN+rVV10": {"on_each_member's_sign": {"agree": 3, "disagree": 0}, "on_each_pair's_order": {"agree": 2, "disagree": 0, "too_close_to_tell": 1}, "mean_difference": -0.03, "mean_absolute_difference_as_percent_of_the_mean_size": 4.9, "mean_absolute_difference_in_changes_between_members_as_percent_of_their_mean_size": 29.6}, "RPBE against r²SCAN+rVV10": {"on_each_member's_sign": {"agree": 0, "disagree": 3}, "on_each_pair's_order": {"agree": 1, "disagree": 1, "too_close_to_tell": 1}, "mean_difference": 1.34, "mean_absolute_difference_as_percent_of_the_mean_size": 220.2, "mean_absolute_difference_in_changes_between_members_as_percent_of_their_mean_size": 185.2}}}, {"quantity": "the adsorption energy, in eV", "methods_and_checks": ["A model of a step in thermal atomic layer etching. Materials and reagents are varied systematically, so this pair needn't be a known or workable etch. A star marks what is bound to the surface. Each gas is the one written molecule, though some would condense or form dimers, as those of Al and Ga do strongly. Plane-wave PAW DFT on slabs in the DFT code, with no zero-point terms. A learned potential proposed the structures, r²SCAN+rVV10 converged them, and any other method is a single point on those. This sort missed our check against the temperatures at which chlorosilanes begin to exchange Cl for F on fluoride powders, which tests only an order. Over 14 cases, the path's highest point over the free reagent in r²SCAN+rVV10 put 16 of 22 like pairs (73%) in the measured order, where the mark was 75% and chance gives 50%. No other reagent or sort of surface was tested. Si(CH₃)₄, which doesn't react, lay above SiCl₄ on 5 of the 5 fluorides that have both values, where the mark was 5 of 6. No single step's measured barrier was found. RPBE has no dispersion term, so can put a state that dispersion binds, as it does a large adsorbed molecule, far too high. The methods' agreement is therefore also counted without it. A search with twice the effort and another seed led DFT to a highest saddle or a product over 0.1 eV lower in 8 of 28 repeated cases (by up to 1.19 eV), and to another sort of outcome in 3. On bare oxides alone, it found a lower one in 4 of 7. "], "members": [{"member": "CH₃", "note": "F* + Al(CH₃)₃ → CH₃* + AlF(CH₃)₂. The gas is bound as an adduct, by its Al to the surface's F. It's on the prepared surface, which can rebuild to a lower form. Its own record lists a doubt. In the adsorbed complex, from which the barrier counts, F131 has swung 2.7 Å aside to bridge to Hf104, and a CH₃ already bridges to the reacting atom, with its Al–C bond 18% longer than in the gas. The barrier includes undoing both. No path straight on from that complex was calculated, so the exchange may be easier. In rev-vdW-DF2 and RPBE the path's start lies below that complex. ", "r²SCAN+rVV10": -0.92, "HSE06-D3(BJ)": -0.95, "rev-vdW-DF2": -0.56, "RPBE": 0.72, "ωB97M-V": -0.95}, {"member": "Cl", "note": "F* + AlCl(CH₃)₂ → Cl* + AlF(CH₃)₂. The gas is bound as an adduct, by its Al to the surface's F. Once the gas had left, the ligand moved to another atom. It's on the prepared surface, which can rebuild to a lower form. Its own record lists a doubt.", "r²SCAN+rVV10": -1.47, "HSE06-D3(BJ)": -1.58, "rev-vdW-DF2": -1.16, "RPBE": 0.01, "ωB97M-V": -1.5}, {"member": "H", "note": "F* + AlH(CH₃)₂ → H* + AlF(CH₃)₂. The gas is bound as an adduct, by its Al to the surface's F. It's on the prepared surface, which can rebuild to a lower form. Its own record lists a doubt.", "r²SCAN+rVV10": -1.78, "HSE06-D3(BJ)": -1.89, "rev-vdW-DF2": -1.5, "RPBE": -0.56, "ωB97M-V": -1.74}], "agreement": {"margin": 0.03, "all methods but RPBE": {"on_each_member's_sign": {"agree": 3, "disagree": 0}, "on_each_pair's_order": {"agree": 3, "disagree": 0}}, "all methods": {"on_each_member's_sign": {"agree": 1, "disagree": 1, "too_close_to_tell": 1}, "on_each_pair's_order": {"agree": 3, "disagree": 0}}, "HSE06-D3(BJ) against r²SCAN+rVV10": {"on_each_member's_sign": {"agree": 3, "disagree": 0}, "on_each_pair's_order": {"agree": 3, "disagree": 0}, "mean_difference": -0.0833, "mean_absolute_difference_as_percent_of_the_mean_size": 6.0, "mean_absolute_difference_in_changes_between_members_as_percent_of_their_mean_size": 9.3}, "rev-vdW-DF2 against r²SCAN+rVV10": {"on_each_member's_sign": {"agree": 3, "disagree": 0}, "on_each_pair's_order": {"agree": 3, "disagree": 0}, "mean_difference": 0.317, "mean_absolute_difference_as_percent_of_the_mean_size": 22.8, "mean_absolute_difference_in_changes_between_members_as_percent_of_their_mean_size": 9.3}, "ωB97M-V against r²SCAN+rVV10": {"on_each_member's_sign": {"agree": 3, "disagree": 0}, "on_each_pair's_order": {"agree": 3, "disagree": 0}, "mean_difference": -0.00667, "mean_absolute_difference_as_percent_of_the_mean_size": 2.4, "mean_absolute_difference_in_changes_between_members_as_percent_of_their_mean_size": 8.1}, "RPBE against r²SCAN+rVV10": {"on_each_member's_sign": {"agree": 1, "disagree": 1, "too_close_to_tell": 1}, "on_each_pair's_order": {"agree": 3, "disagree": 0}, "mean_difference": 1.45, "mean_absolute_difference_as_percent_of_the_mean_size": 104.1, "mean_absolute_difference_in_changes_between_members_as_percent_of_their_mean_size": 48.8}}}, {"quantity": "the reaction energy, in eV", "methods_and_checks": ["A model of a step in thermal atomic layer etching. Materials and reagents are varied systematically, so this pair needn't be a known or workable etch. A star marks what is bound to the surface. Each gas is the one written molecule, though some would condense or form dimers, as those of Al and Ga do strongly. Plane-wave PAW DFT on slabs in the DFT code, with no zero-point terms. A learned potential proposed the structures, r²SCAN+rVV10 converged them, and any other method is a single point on those. This sort missed our check against the temperatures at which chlorosilanes begin to exchange Cl for F on fluoride powders, which tests only an order. Over 14 cases, the path's highest point over the free reagent in r²SCAN+rVV10 put 16 of 22 like pairs (73%) in the measured order, where the mark was 75% and chance gives 50%. No other reagent or sort of surface was tested. Si(CH₃)₄, which doesn't react, lay above SiCl₄ on 5 of the 5 fluorides that have both values, where the mark was 5 of 6. No single step's measured barrier was found. RPBE has no dispersion term, so can put a state that dispersion binds, as it does a large adsorbed molecule, far too high. The methods' agreement is therefore also counted without it. A search with twice the effort and another seed led DFT to a highest saddle or a product over 0.1 eV lower in 8 of 28 repeated cases (by up to 1.19 eV), and to another sort of outcome in 3. On bare oxides alone, it found a lower one in 4 of 7. "], "members": [{"member": "CH₃", "note": "F* + Al(CH₃)₃ → CH₃* + AlF(CH₃)₂. It's on the prepared surface, which can rebuild to a lower form. Its own record lists a doubt.", "r²SCAN+rVV10": 0.23, "HSE06-D3(BJ)": 0.17, "rev-vdW-DF2": 0.22, "RPBE": 0.39, "ωB97M-V": 0.18}, {"member": "Cl", "note": "F* + AlCl(CH₃)₂ → Cl* + AlF(CH₃)₂. Once the gas had left, the ligand moved to another atom. It's on the prepared surface, which can rebuild to a lower form. Its own record lists a doubt. ", "r²SCAN+rVV10": 0.13, "HSE06-D3(BJ)": 0.01, "rev-vdW-DF2": 0.09, "RPBE": 0.25, "ωB97M-V": 0.11}, {"member": "H", "note": "F* + AlH(CH₃)₂ → H* + AlF(CH₃)₂. It's on the prepared surface, which can rebuild to a lower form. The surface after is in the lowest form that was found with the ligand on that atom, and not the path's own. Its own record lists a doubt.", "r²SCAN+rVV10": -0.04, "rev-vdW-DF2": -0.23, "RPBE": -0.54, "HSE06-D3(BJ)": -0.26, "ωB97M-V": -0.03}], "agreement": {"margin": 0.03, "all methods but RPBE": {"on_each_member's_sign": {"agree": 1, "disagree": 0, "too_close_to_tell": 2}, "on_each_pair's_order": {"agree": 3, "disagree": 0}}, "all methods": {"on_each_member's_sign": {"agree": 1, "disagree": 0, "too_close_to_tell": 2}, "on_each_pair's_order": {"agree": 3, "disagree": 0}}, "HSE06-D3(BJ) against r²SCAN+rVV10": {"on_each_member's_sign": {"agree": 2, "disagree": 0, "too_close_to_tell": 1}, "on_each_pair's_order": {"agree": 3, "disagree": 0}, "mean_difference": -0.133, "mean_absolute_difference_as_percent_of_the_mean_size": 100.0, "mean_absolute_difference_in_changes_between_members_as_percent_of_their_mean_size": 59.3}, "rev-vdW-DF2 against r²SCAN+rVV10": {"on_each_member's_sign": {"agree": 3, "disagree": 0}, "on_each_pair's_order": {"agree": 3, "disagree": 0}, "mean_difference": -0.08, "mean_absolute_difference_as_percent_of_the_mean_size": 60.0, "mean_absolute_difference_in_changes_between_members_as_percent_of_their_mean_size": 66.7}, "ωB97M-V against r²SCAN+rVV10": {"on_each_member's_sign": {"agree": 2, "disagree": 0, "too_close_to_tell": 1}, "on_each_pair's_order": {"agree": 3, "disagree": 0}, "mean_difference": -0.02, "mean_absolute_difference_as_percent_of_the_mean_size": 20.0, "mean_absolute_difference_in_changes_between_members_as_percent_of_their_mean_size": 22.2}, "RPBE against r²SCAN+rVV10": {"on_each_member's_sign": {"agree": 3, "disagree": 0}, "on_each_pair's_order": {"agree": 3, "disagree": 0}, "mean_difference": -0.0733, "mean_absolute_difference_as_percent_of_the_mean_size": 195.0, "mean_absolute_difference_in_changes_between_members_as_percent_of_their_mean_size": 244.4}}}]}